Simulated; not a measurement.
{"title": "Dissociative adsorption, on bare Ta(110): GeH₄ dissociates at its bond to H", "sort": "dissociative adsorption", "process": "Steps of this sort occur in chemical vapour and atomic layer deposition. These molecules and this surface are one of many combinations that were calculated for comparison, and need not be a working process.", "equation": "GeH₄ → GeH₃* + H*", "notation": "A star marks what is bound to the surface.", "surface": "bare Ta(110)", "molecules": ["GeH₄, germane"], "series": [{"series": "on several surfaces: GeH₄ dissociates at its bond to H", "what_changes": "the surface", "here": "bare Ta(110)"}, {"series": "on bare Ta(110): MH₄ dissociates at its bond to H", "what_changes": "the central atom M", "here": "Ge"}], "method": {"slab": "The slab was cut from the bulk crystal, with 4 atomic layers. The lowest 2 are held at the bulk's places. The cell has r²SCAN+rVV10's own lattice constants. For this record DFT relaxed all but the 32 held atoms of the slab's 64 (Ta₆₄), in a periodic cell of 11.41 by 11.41 Å at 109° (1.23 nm²) that is 25 Å high.", "dft": "Plane-wave PAW DFT in our DFT code, with a cutoff of 510 eV (around which the plane waves fade out), a 3×3 mesh of k-points shifted from Γ by 0.5 and 0.5 of a step, Gaussian smearing of 0.2 eV and a dipole correction. Each gas is one molecule in a box, at the same cutoff. Structures were converged on r²SCAN+rVV10's own forces, to 0.03 eV/Å unless a doubt says otherwise, by our optimiser, in which a learned potential only chooses the next point. Each energy is then a single point with a search for lower electronic states, magnetic ones included. The values in rev-vdW-DF2 and RPBE are such single points on r²SCAN+rVV10's structures, and not those methods' own minima or saddles. RPBE has no dispersion term, so can put a state that dispersion binds, as it does a large adsorbed molecule, far too high.", "search": "Paths were searched with the potential PET-MAD (PET-MAD-S 1.6, learned from r²SCAN without spin), with D3(BJ) added. From 8 choices of reacting atoms it relaxed 160 poses with the bonds half made, tried to climb from 32 of them to saddles, and drove the bonds from 20 other starts, and found 19 paths, repeats included. The choices were of these sorts: over one Ta atom; with the molecule's Ge brought to a Ta atom bonded to ten Ta, and its H to a Ta atom bonded to ten Ta; with only the ligand brought to a Ta atom bonded to ten Ta. A second learned potential made 94 further searches for saddles and relaxed 200 poses of the adsorbed gas. One of the lowest paths was then tried in DFT. A lower path, or another reaction altogether, may exist. Any barrier between the gas and the path's start wasn't searched for in DFT.", "zero_point_terms": "They are harmonic, from the vibrations of 6 atoms at and around the reacting bonds, with all the others held. Each is for r²SCAN+rVV10's own states, and needn't suit a method whose value is between others."}, "known_errors": ["This sort of step missed our check against measurements. Against 10 barriers from the gas to the dissociation of H₂, CH₄ and NH₃ on elemental metals, derived from experiments, r²SCAN+rVV10 was off by 0.34 eV on average (55% of their mean size), and too low in 9. Of 24 differences over 0.3 eV between those cases, r²SCAN+rVV10 had the right sign in 24, and was off by 0.26 eV (35%) on average. Most of the references are for a rigid face, where ours relaxes. That of H₂ on Ru is on the way in from the gas, where ours is a later saddle. No precursor was checked.", "In 97 random steps of this kind, searched with one potential, a second search with twice the tries found a path more than 0.1 eV lower, or one with no barrier, in 16, where barriers averaged 0.9 eV. Three slower ones hadn't ended, and neither search can find a mechanism that wasn't among its routes.", "On our structures, mostly of non-metals, VASP's single points repeated 133 of r²SCAN+rVV10's barriers to 0.008 eV on average (1% of their mean size), and 159 reaction energies to 0.012 eV (1%). A finer k-mesh moved such values by under 0.01 eV on average (under 1%), and by 0.17 eV at most.", "Energies are electronic ones, extrapolated to no smearing, with no zero-point, thermal or entropy terms and no spin–orbit coupling. They hold for this slab and coverage, and the slab's size wasn't varied for this case."], "doubts": ["Some of these results are doubtful; see the notes after them."], "reacting_bonds": {"site_and_mechanism": "with only the ligand brought to a Ta atom bonded to ten Ta", "bonds_to_break": ["Ge65–H66"], "pairs_that_the_search_drew_together": ["H66–Ta50"]}, "outcome": "No barrier was found along this path. DFT followed it downhill to the reacted state. It starts 0.16 eV below the reactants apart, with the gas's nearest atom 3.4 Å from one of the surface's.", "values": [{"quantity": "barrier from the path's start to its end", "definition": "No saddle was found, in r²SCAN+rVV10. The other methods didn't test that.", "eV": {"r²SCAN+rVV10": 0.0}}, {"quantity": "reaction energy, with further reactions", "definition": "The energy of the path's end less that of the reactants apart. It's negative where the step releases energy. The product is the minimum in which this path ends, and may not be the lowest. It isn't that of the equation as written, since other bonds have changed too (in the path's end, Ta50–Ge65, Ta51–Ge65, Ta51–H69, Ta52–H69, Ta58–H68, Ta62–Ge65, Ta62–H68, Ta63–Ge65 and 2 more formed, and Ge65–H68 and Ge65–H69 parted).", "eV": {"r²SCAN+rVV10": -4.82, "rev-vdW-DF2": -4.16, "RPBE": -3.47}, "agreement": "The slab's 2 methods with dispersion agree on the sign, and span 0.66 eV, or 14% of r²SCAN+rVV10's value. RPBE, without dispersion, has the same sign as r²SCAN+rVV10.", "zero_point_term_to_add_eV": {"r²SCAN+rVV10": -0.05}}], "states": {"about": "All of these are r²SCAN+rVV10's, unless a key names another method. An atom's number is its place in the cell, and a bonded neighbour is any atom within about 1.3 times the sum of the covalent radii, which at a saddle can be a mere contact. Energies count from the surface before the step, with any arriving gas far away. Stiff vibrations are the harmonic ones above 1300 cm⁻¹, of the atoms around the reacting bonds alone. Where a molecule has no bound empty level, its LUMO is a state of its box. A d band's centre is taken from 10 eV below the Fermi level to 5 eV above. The dipole is the whole cell's, and is positive where its positive end is on top.", "in_order": [{"state": "the surface before the step", "is": "a minimum", "bonded_neighbours_Å": {"Ta50": "10 Ta at 2.78 to 3.30"}, "bader_charges_e": {"Ta50": -0.13}, "work_function_eV": 4.98, "d_band_centres_from_the_fermi_level_eV": {"Ta50": 0.65}, "dipole_e_Å": 0.04}, {"state": "the arriving gas", "is": "a molecule of GeH₄", "lengths_Å": {"Ge65–H66": 1.52}, "stiff_vibrations_per_cm": [2165, 2174, 2175, 2175], "bonded_neighbours_Å": {"Ge65": "H67 1.52, H69 1.52, H68 1.52, H66 1.52", "H66": "Ge65 1.52"}, "bader_charges_e": {"Ge65": 1.32, "H66": -0.33}, "homo_lumo_gap_eV": {"r²SCAN+rVV10": 8.5}}, {"state": "the path's start", "is": "no minimum, but the point from which DFT's free relaxation began, as the potential's search placed it", "energy_eV": -0.16, "lengths_Å": {"Ge65–H66": 1.53, "H66–Ta50": 3.39}}, {"state": "the path's end", "is": "a minimum", "energy_eV": -4.82, "lengths_Å": {"Ge65–H66": 2.62, "H66–Ta50": 2.06}, "stiff_vibrations_per_cm": [2082], "bonded_neighbours_Å": {"Ta50": "H66 2.06, Ge65 2.81, 10 Ta at 2.83 to 3.36", "Ge65": "H67 1.53, Ta62 2.51, Ta51 2.62, Ta50 2.81, Ta63 3.04", "H66": "Ta55 1.97, Ta51 2.01, Ta50 2.06"}, "bader_charges_e": {"Ta50": 0.3, "Ge65": -0.31, "H66": -0.58, "sum over the atoms from the gas": -2.32}, "work_function_eV": 4.85, "dipole_e_Å": 0.13, "other_bonds_since_the_reactants": "Ta50–Ge65, Ta51–Ge65, Ta51–H66, Ta51–H69, Ta52–H69, Ta55–H66, Ta58–H68, Ta62–Ge65 and 4 more formed, and Ge65–H68 and Ge65–H69 parted"}]}, "structures": {"about": "Positions in Å of the reacting groups and the atoms that hold them, with the vacuum along +z. The slab is periodic in its plane, so two bonded atoms may be printed a cell apart. The minima and saddles are r²SCAN+rVV10's.", "the path's start": "Ta50 2.86 8.07 12.89; Ta51 1.90 10.76 12.88; Ta52 0.95 13.45 12.87; Ta55 4.76 10.76 12.87; Ta58 -2.85 8.07 12.87; Ta62 0.00 8.07 12.87; Ta63 -0.95 10.76 12.87; Ge65 2.49 7.97 17.52; H66 2.91 8.65 16.22; H67 3.73 7.54 18.29; H68 1.64 6.74 17.20; H69 1.67 8.94 18.37", "the path's end": "Ta50 2.91 8.09 12.98; Ta51 1.97 10.84 12.97; Ta52 0.91 13.47 12.89; Ta55 4.82 10.74 12.87; Ta58 -2.91 8.09 12.87; Ta62 -0.11 7.93 12.93; Ta63 -0.91 10.71 13.03; Ge65 1.05 9.17 14.77; H66 3.43 9.84 13.93; H67 1.08 9.44 16.28; H68 -1.51 8.96 13.95; H69 0.55 11.84 13.97"}, "notes_on_the_results": {"doubts": ["By the path's end, Ta50–Ge65, Ta51–Ge65, Ta51–H69, Ta52–H69, Ta58–H68, Ta62–Ge65, Ta62–H68, Ta63–Ge65 and 2 more formed, and Ge65–H68 and Ge65–H69 parted too. The equation doesn't show that, and the energies include it."]}, "run_times": ["search for the step's paths with the learned potential PET-MAD and D3(BJ) (69 atoms): 897 s on 16 vCPUs (AMD EPYC).", "first guesses at the step's saddles with the learned potential PET-MAD and D3(BJ) (69 atoms): 216 s on 16 vCPUs (AMD EPYC).", "searches for saddles and their ends with a learned potential, and not DFT, 2 runs (69 atoms): 16 to 22 s each on one shared H100.", "relaxations with a learned potential, and not DFT, 2 runs (69 atoms): 18 to 21 s each on one shared H100.", "checks of the proposed structures with the learned potential PET-MAD and D3(BJ), 2 runs (69 atoms): 23 to 40 s each on 8 vCPUs (AMD EPYC, Intel Xeon).", "r²SCAN+rVV10 relaxation in our DFT code, with the learned potential PET-MAD choosing the steps, 7 runs (64 to 69 atoms): 187 to 3,071 s each on 16 vCPUs (AMD EPYC, Intel Xeon).", "r²SCAN+rVV10 single point in our DFT code, with a search for lower electronic states, 8 runs (64 to 69 atoms): 1,110 to 4,211 s each on 16 vCPUs (AMD EPYC, AMD EPYC 9755, Intel Xeon, Intel Xeon Platinum 8488C).", "r²SCAN+rVV10 relaxation of a molecule in our DFT code, with the learned potential PET-MAD choosing the steps (5 atoms): 17 s on 8 vCPUs (AMD EPYC).", "r²SCAN+rVV10 single point of a molecule in our DFT code, with a search for lower electronic states (5 atoms): 27 s on 8 vCPUs (AMD EPYC).", "r²SCAN+rVV10 search for saddles and their ends in our DFT code, with the learned potential PET-MAD choosing the steps (69 atoms): 7,357 s on 16 vCPUs (Intel Xeon).", "a run of our DFT code that needed more memory (69 atoms): 2,421 s on 16 vCPUs (Intel Xeon).", "r²SCAN+rVV10 single point in our DFT code, with a search for lower electronic states (69 atoms): 611 s on 32 vCPUs (AMD EPYC).", "search for the lowest product with the learned potential PET-MAD and D3(BJ) (69 atoms): 276 s on 16 vCPUs (AMD EPYC).", "rev-vdW-DF2 single point of a molecule in our DFT code, with a search for lower electronic states (5 atoms): 29 s on 8 vCPUs (AMD EPYC 9755).", "RPBE single point of a molecule in our DFT code, with a search for lower electronic states (5 atoms): 15 s on 8 vCPUs (AMD EPYC 9755).", "rev-vdW-DF2 single point in our DFT code, with a search for lower electronic states, 2 runs (64 to 69 atoms): 635 to 2,029 s each on 16 vCPUs (AMD EPYC, Intel Xeon).", "RPBE single point in our DFT code, with a search for lower electronic states, 2 runs (64 to 69 atoms): 731 to 1,653 s each on 16 vCPUs (Intel Xeon).", "r²SCAN+rVV10 force constants by finite differences in our DFT code, 2 runs (64 to 69 atoms): 456 to 2,491 s each on 16 vCPUs (AMD EPYC, Intel Xeon).", "r²SCAN+rVV10 force constants by finite differences in our DFT code (5 atoms): 134 s on 8 vCPUs (AMD EPYC 9755)."]}